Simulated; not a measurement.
{"formula": "Ta2NiPt", "space_group": "P4mm", "property": "relaxed structure and formation energy", "method": {"name": "r²SCAN", "program": "dft", "known_error": "On alloys and other crystals with few anions or none in our tests, it missed measured formation enthalpies by 0.05 eV per atom and volumes by 1.5% on average. Its competing phases and elements may have used any of our builds. Put on one zero, their energies agreed within 0.13 meV per atom in nine of ten, but about one magnetic run in fifty ended in another state."}, "notes": ["A learned potential took the relaxation's first steps, and DFT finished it. No distortion of lower symmetry was looked for, except any that an order of spins or orbitals brings, so the crystal may be unstable against one.", "The values with spin–orbit coupling rest on a further run, with no atom moved. All the others leave it out.", "The hull is built from a list of measured and predicted phases of these elements, in the same method. Most of those were relaxed by a learned potential and then loosely by DFT, which in a few left the potential's cell as it was.", "In our tests the cohesive energies of 22 transition metals missed by 0.4 eV per atom on average, and a compound carries its elements' errors in proportion.", "The states at the Fermi level are averaged over about 0.1 eV.", "A label such as Ta1 counts that element's sites, in the structure's order.", "The formation energy is relative to bcc Ta, ferromagnetic fcc Ni and fcc Pt.", "Our list of phases has no other structure of this formula, so none was compared."], "structure": {"cell": {"a": 3.233, "c": 5.932}, "sites": [["Ta", "1a", 0, 0, 0], ["Ta", "1b", 0.5, 0.5, 0.3032], ["Ni", "1a", 0, 0, 0.5078], ["Pt", "1b", 0.5, 0.5, 0.7609]], "relaxed_in": "r²SCAN", "before_relaxation": {"source": "a calculated one from the Alexandria database", "space_group": "P4mm", "cell": {"a": 3.255, "c": 5.983}, "sites": [["Ta", "1a", 0, 0, 0], ["Ta", "1b", 0.5, 0.5, 0.3009], ["Ni", "1a", 0, 0, 0.5064], ["Pt", "1b", 0.5, 0.5, 0.76]]}}, "values": {"formation_energy_eV_per_atom": -0.474, "energy_above_hull_meV_per_atom": 24, "cohesive_energy_eV_per_atom": 7.04, "band_gap_eV": 0.0, "states_at_fermi_level_per_eV_per_atom": 0.43, "unenhanced_sommerfeld_coefficient_mJ_per_K2_per_mol_of_atoms": 1.02, "density_g_per_cm3": 16.49, "volume_Å3_per_atom": 15.5, "magnetic_order": "none", "formation_energy_with_spin_orbit_eV_per_atom": -0.475, "band_gap_with_spin_orbit_eV": 0.0, "states_at_fermi_level_with_spin_orbit_per_eV_per_atom": 0.45, "dimensions_of_bonding": 3, "is_polar": true, "nearest_neighbours_Å": {"Ta–Ni": 2.59, "Ta–Pt": 2.69}, "neighbours": {"Ta1": "4 Pt at 2.69 Å, 8 Ta (4 at 2.91 and 4 at 3.23 Å) and 2 Ni at 2.92 and 3.01 Å", "Ta2": "4 Ni at 2.59 Å, 2 Pt at 2.72 and 3.22 Å and 8 Ta (4 at 2.91 and 4 at 3.23 Å)", "Ni": "6 Ta (4 at 2.59, 1 at 2.92 and 1 at 3.01 Å) and 4 Pt at 2.74 Å", "Pt": "6 Ta (4 at 2.69, 1 at 2.72 and 1 at 3.22 Å), 4 Ni at 2.74 Å and 4 Pt at 3.23 Å"}, "shortest_distances_of_other_pairs_Å": {"Ni–Ni": 3.23}, "lowest_mixture_of_other_formulas": [{"formula": "Ta3Pt", "space_group": "Pm-3n", "share_of_atoms": 0.5, "formation_energy_eV_per_atom": -0.46, "structure_is_by_analogy": true}, {"formula": "TaNi2Pt", "space_group": "Pmn2_1", "share_of_atoms": 0.5, "formation_energy_eV_per_atom": -0.537, "structure_is_from": "our own calculations"}], "energy_above_that_mixture_meV_per_atom": 24}, "notes_on_the_results": {"notes": ["No lower state came from starting with parallel or opposed spins."]}, "run_times": {"relaxation_and_ground_state": ["The learned potential PET-OMat, first guess at the structure, which DFT may not use (4 atoms): 11 s on 4 vCPUs (AMD EPYC).", "r²SCAN single point, 10 runs: from 5 s (4 atoms, 486 k-points, light settings) to 25 s (8 atoms, 256 k-points, spin-polarised, light settings) on 4 vCPUs (AMD EPYC), summing to 2.0 min.", "r²SCAN relaxation (4 atoms, 576 k-points, 5 steps): 11 s on 4 vCPUs (AMD EPYC).", "r²SCAN relaxation (4 atoms, 3,388 k-points, 6 steps): 17 s on 16 vCPUs (AMD EPYC).", "r²SCAN single point with band energies (4 atoms, 720 k-points, bands at 292 k-points): 16 s on 4 vCPUs (AMD EPYC).", "r²SCAN single point with density of states (4 atoms, 2,250 k-points): 14 s on 4 vCPUs (AMD EPYC).", "r²SCAN+SOC single point with density of states (4 atoms, 2,250 k-points): 16 s on 16 vCPUs (AMD EPYC).", "Together these used 20 vCPU-minutes."]}}